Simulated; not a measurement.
{"material": "amorphous Hf₄₉Ta₂₃Mg₁₇Al₁₁ oxide", "nominal_atomic_percent": {"Al": 3.81, "Hf": 16.96, "Mg": 5.88, "O": 65.4, "Ta": 7.96}, "how_its_cells_were_made": "The learned potential PET-MAD-S 1.6 cooled 6 melts of about 101 atoms (starting temperature 4400 K) at 96 to 97 K/ps, with its pressure corrected to DFT's, to 45% of their starting temperature, and then to 300 K in a few ps. VASP, in r²SCAN+rVV10 without spin, then relaxed each glass's atoms and volume at 0 K. Springs kept the hot anions from pairing. So fast a quench leaves more disorder than a real glass has, and the composition may really crystallise or unmix.", "cell": "Number 1 of 6. One cell's values scatter about the glass's.", "atoms_in_the_cell": {"Al": 4, "Hf": 17, "Mg": 6, "O": 66, "Ta": 8}, "structure": {"method": "A learned potential's quench, last relaxed in r²SCAN+rVV10 by our DFT code.", "cubic_cell_side_angstrom": 10.716, "positions_angstrom": {"Al": [[0.28, 10.58, 9.43], [8.82, 1.93, 2.69], [7.31, 2.49, 0.19], [4.67, 6.72, 2.2]], "Hf": [[9.67, 7.0, 2.2], [4.29, 9.09, 4.53], [4.28, 4.4, 4.16], [1.83, 6.65, 3.36], [0.3, 9.86, 3.74], [2.57, 6.49, 8.82], [5.88, 1.35, 2.9], [7.5, 4.98, 3.66], [0.96, 2.15, 3.37], [1.86, 4.17, 6.1], [9.94, 7.08, 6.01], [9.46, 4.15, 6.63], [1.52, 2.79, 8.96], [3.52, 1.48, 5.54], [7.93, 9.93, 5.59], [8.35, 1.44, 8.12], [7.27, 8.89, 2.58]], "Mg": [[5.1, 8.92, 10.37], [10.28, 7.37, 9.5], [0.32, 1.28, 6.42], [4.92, 1.86, 9.06], [8.23, 9.7, 10.58], [2.31, 4.69, 0.95]], "O": [[10.21, 2.86, 2.08], [0.45, 9.11, 10.31], [5.34, 8.12, 3.16], [8.92, 8.71, 1.42], [6.15, 4.42, 5.11], [4.66, 10.56, 9.2], [5.46, 6.78, 0.65], [6.49, 9.53, 0.87], [3.4, 8.0, 9.96], [6.85, 1.67, 9.47], [0.65, 7.64, 7.73], [1.32, 6.76, 10.32], [9.04, 9.17, 4.03], [1.51, 0.47, 2.36], [5.84, 9.17, 5.78], [5.34, 3.85, 8.81], [10.64, 6.82, 4.12], [0.74, 8.37, 2.27], [2.93, 10.06, 0.55], [4.56, 1.32, 1.41], [9.61, 6.19, 0.25], [8.67, 5.37, 5.26], [3.12, 7.72, 7.28], [10.24, 2.6, 7.97], [3.24, 2.33, 9.96], [7.01, 5.85, 9.53], [1.45, 0.58, 4.91], [6.93, 10.58, 3.8], [0.06, 3.1, 5.33], [7.66, 1.34, 1.48], [1.09, 1.19, 10.23], [4.24, 0.19, 3.95], [2.51, 3.04, 4.43], [3.47, 10.13, 6.41], [5.94, 8.44, 8.46], [2.35, 8.46, 4.68], [4.05, 3.86, 6.27], [0.33, 5.41, 6.42], [3.37, 5.35, 2.5], [0.76, 5.55, 2.02], [3.1, 7.68, 2.03], [8.94, 4.97, 2.29], [8.21, 8.11, 6.51], [4.87, 2.49, 4.13], [4.94, 1.37, 7.0], [9.14, 0.63, 6.34], [9.29, 0.25, 9.43], [8.75, 3.39, 10.47], [8.5, 8.23, 9.3], [1.05, 10.41, 7.81], [9.02, 5.99, 7.74], [2.71, 5.64, 4.93], [3.63, 5.28, 10.19], [0.84, 4.03, 10.42], [2.09, 2.21, 7.02], [2.11, 4.61, 8.1], [5.66, 5.46, 3.03], [6.13, 3.7, 0.77], [0.14, 8.97, 5.67], [7.84, 7.01, 3.12], [9.92, 0.86, 3.53], [6.05, 6.01, 7.18], [7.62, 3.27, 7.16], [2.19, 2.84, 1.81], [7.06, 10.69, 7.42], [7.52, 2.84, 3.48]], "Ta": [[5.24, 10.08, 7.52], [1.76, 8.96, 6.73], [2.74, 1.25, 0.86], [7.45, 7.18, 8.19], [2.02, 8.42, 0.53], [9.98, 4.37, 0.73], [5.54, 5.11, 10.4], [5.85, 4.21, 6.98]]}}, "density": {"method": "The volume that VASP's r²SCAN+rVV10 gave after the learned potential's quench.", "known_error": "It was 4% from the measured density (root mean square) in 45 oxide glasses and dense films.", "g_per_cm3": 7.81}, "thermal_conductivity": {"method": "Calculated by the harmonic theory of Allen and Feldman, in r²SCAN+rVV10 without spin, by our plane-wave PAW DFT code. That relaxed the cell's atoms again at its volume, to 0.003 eV/Å, and found its force constants by perturbation theory, at 500 eV and Γ. They were interpolated to 4×4×4 wavevectors, with the long-ranged forces of the Born charges. A mode's diffusivity sums its couplings to the others by the heat flux, and we gave that sum's delta function a Gaussian's standard deviation of 1.2 meV, which is four spacings of the lower half of the modes. The modes have Bose–Einstein statistics, and the structure is frozen at every temperature. Anharmonicity, the long free paths of sound waves, any electrons' heat and a film's interfaces are left out.", "known_error": "It usually reads low, and it failed its check on films. For about 55 bulk oxide glasses at room temperature, it gave a median 0.8 of the measured value, and 0.65 to 1.1 for eight in ten. About a quarter of those were measured as diffusivities, which we multiplied by our own heat capacities. For 19 oxide and nitride films the median was 0.8 too, but that range was 0.5 to 1.6, and it predicted the changes between one laboratory's films no better than assuming none. In–Zn and In–Ga–Zn oxides read 0.45 to 0.75, and no oxide of Hf or Zr could be checked. Other temperatures are nearly unchecked, and the cold values can be much lower still, as Si₃N₄'s was at 100 K.", "cautions": ["Some of these results are doubtful; see the notes after them."], "at_300_k_w_per_m_k": 0.837, "along_x_y_and_z_at_300_k_w_per_m_k": [0.887, 0.798, 0.825], "by_temperature_w_per_m_k": {"100 K": 0.386, "150 K": 0.549, "200 K": 0.675, "250 K": 0.768, "300 K": 0.837, "400 K": 0.924, "500 K": 0.973, "600 K": 1.0}, "notes_on_the_results": {"cautions": ["In this cell, some interpolated modes away from Γ are imaginary, and are left out."]}}, "dielectric_response": {"method": "Perturbation theory in r²SCAN+rVV10 by our DFT code, on a shifted 2×2×2 mesh, with the ions' part from the harmonic modes at Γ. One soft mode can dominate that part in a cell.", "known_error": "These weren't themselves checked against measurements. In 356 oxide cells both constants were a median 2% above those of a method in VASP, whose static constant erred by about 25% against measured oxides. That one was 1.6 to 1.8 times too high for five of nine films with much La or Zr, and only 0.4 to 0.6 of the four highest measured constants, those of Nb₂O₅, SrTa₂O₆, LaLuO₃ and a bismuth borate.", "electronic_dielectric_constant": 4.06, "static_dielectric_constant": 17.0, "mean_born_charges_e": {"Al": 3.0, "Hf": 4.87, "Mg": 2.25, "O": -2.35, "Ta": 5.86}}, "run_times": ["r²SCAN+rVV10 relaxation, perturbation theory with a field and Allen–Feldman sums in our DFT code (101 atoms): 750 s on 16 vCPUs (AMD EPYC)."]}